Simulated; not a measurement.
{"formula": "Y3PdIn3Ge2", "space_group": "P-62m", "property": "relaxed structure and formation energy", "method": {"name": "r²SCAN", "program": "dft", "known_error": "On alloys and other crystals with few anions or none in our tests, it missed measured formation enthalpies by 0.05 eV per atom and volumes by 1.5% on average. Its competing phases and elements may have used any of our builds. Put on one zero, their energies agreed within 0.13 meV per atom in nine of ten, but about one magnetic run in fifty ended in another state."}, "notes": ["A learned potential took the relaxation's first steps, and DFT finished it. No distortion of lower symmetry was looked for, except any that an order of spins or orbitals brings, so the crystal may be unstable against one.", "The hull is built from a list of measured and predicted phases of these elements, in the same method. Most of those were relaxed by a learned potential and then loosely by DFT, which in a few left the potential's cell as it was.", "In our tests the cohesive energies of 22 transition metals missed by 0.4 eV per atom on average, and a compound carries its elements' errors in proportion.", "The states at the Fermi level are averaged over about 0.1 eV.", "Our list of phases has no other structure of this formula, so none was compared."], "structure": {"cell": {"a": 7.316, "c": 4.319}, "sites": [["Y", "3f", 0.4106, 0, 0], ["Pd", "1a", 0, 0, 0], ["In", "3g", 0.7567, 0, 0.5], ["Ge", "2d", "1/3", "2/3", 0.5]], "relaxed_in": "r²SCAN", "before_relaxation": {"source": "a calculated one from the Alexandria database", "space_group": "P-62m", "cell": {"a": 7.38, "c": 4.324}, "sites": [["Y", "3f", 0.4099, 0, 0], ["Pd", "1a", 0, 0, 0], ["In", "3g", 0.7559, 0, 0.5], ["Ge", "2d", "1/3", "2/3", 0.5]]}}, "values": {"formation_energy_eV_per_atom": -0.802, "energy_above_hull_meV_per_atom": 6, "cohesive_energy_eV_per_atom": 4.29, "band_gap_eV": 0.0, "states_at_fermi_level_per_eV_per_atom": 0.43, "unenhanced_sommerfeld_coefficient_mJ_per_K2_per_mol_of_atoms": 1.02, "density_g_per_cm3": 7.16, "volume_Å3_per_atom": 22.25, "magnetic_order": "none", "dimensions_of_bonding": 3, "is_polar": false, "nearest_neighbours_Å": {"Pd–In": 2.8, "In–Ge": 2.83, "Y–Pd": 3.0}, "neighbours": {"Y": "1 Pd at 3.00 Å, 4 Ge at 3.09 Å and 6 In (2 at 3.33 and 4 at 3.39 Å)", "Pd": "6 In at 2.80 Å and 3 Y at 3.00 Å", "In": "2 Pd at 2.80 Å, 2 Ge at 2.83 Å, 2 In at 3.08 Å and 6 Y (2 at 3.33 and 4 at 3.39 Å)", "Ge": "3 In at 2.83 Å and 6 Y at 3.09 Å"}, "shortest_distances_of_other_pairs_Å": {"Y–Y": 3.83}, "lowest_mixture_of_other_formulas": [{"formula": "Y4Pd2InGe4", "space_group": "C2/m", "share_of_atoms": 0.543, "formation_energy_eV_per_atom": -0.962, "structure_is_from": "OQMD"}, {"formula": "YIn3", "space_group": "Pm-3m", "share_of_atoms": 0.296, "formation_energy_eV_per_atom": -0.528, "structure_is_from": "the Materials Project"}, {"formula": "Y3PdIn5", "space_group": "P-62m", "share_of_atoms": 0.111, "formation_energy_eV_per_atom": -0.725, "structure_is_by_analogy": true}, {"formula": "YGe", "space_group": "Cmcm", "share_of_atoms": 0.049, "formation_energy_eV_per_atom": -0.977, "structure_is_from": "the Materials Project"}], "energy_above_that_mixture_meV_per_atom": 6}, "notes_on_the_results": {"notes": ["The formation energy is relative to hcp Y (ferromagnetic in r²SCAN, unlike the real metal; the moments lower that metal by about 40 meV per Y atom), fcc Pd (ferromagnetic in r²SCAN, unlike the real metal; the moments lower that metal by about 10 meV per Pd atom), tetragonal In and diamond Ge.", "The relaxed crystal is itself among the listed phases, one from Alexandria.", "No lower state came from starting with parallel spins."]}, "run_times": {"relaxation_and_ground_state": ["The learned potential PET-MAD, first guess at the structure, which DFT may not use (9 atoms): 8 s on 4 vCPUs (Intel Xeon).", "r²SCAN single point, 5 runs (9 atoms): from 10 s (200 k-points, light settings) to 23 s (588 k-points) on 4 vCPUs (AMD EPYC), summing to 90 s.", "r²SCAN relaxation (9 atoms, 225 k-points, 4 steps): 28 s on 4 vCPUs (Intel Xeon).", "r²SCAN single point with band energies (9 atoms, 243 k-points, bands at 116 k-points): 9 s on 16 vCPUs (AMD EPYC).", "Together these used 11 vCPU-minutes."]}}